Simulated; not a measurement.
{"material": "amorphous SiO₂/largely crystalline HfO₂ with an oxide layer of 50% Mg and 50% Nb", "family": "dipole layers between amorphous silica and largely crystalline hafnia", "design": {"dopant": "Nb", "codopant": "Mg", "share": 50}, "added_cations_1e14_per_cm2": {"Mg": 3.63, "Nb": 3.63}, "method": "Learned potentials made this structure. NEP89 quenched the two films, and PET-MAD relaxed them, and then, with every mass set to 25 u, melted the middle of the stack at 5000 K, held it at 3200 K for 4.5 ps, cooled it to 1400 K in 9 ps and then to 100 K, and relaxed it. r²SCAN at 500 eV (PAW, Γ point, dipole correction) then relaxed it for up to 12 steps, towards 0.12 eV/Å. Atoms tagged 0 stayed where the potentials put them, and those tagged 2 moved as one body. The undoped stacks' and crystalline oxides' values were calculated beforehand in the DFT code, with the same PAW files. A threshold shift is the vacuum step of a blank, which is the same stack with a layer of HfO₂, less this stack's.", "check_against_measurements": "This method missed its check: for six elements, differences between mean shifts were 0.32 V off, where 0.25 was allowed and predicting no change gives 0.44. That supports a large change's direction, and not its size. The other quantities are unchecked. No measured shift was compared for Nb.", "limits": "There is no silicon channel, gate metal or fixed charge, and the layer was put at the interface by hand. The potentials have no explicit long-range electrostatics. PET-MAD's energies favour large dipoles more than r²SCAN's do, so it probably exaggerates differences between layers. The slab's free faces can set its gap. The melt's height is fixed by an assumed volume for each oxide, which the added thickness mostly repeats.", "note": "This is one small glass. Its step scatters from glass to glass by 0.6 to 1.2 V, depending on the layer, so only the mean of many is a prediction. A state's shares are as the DFT code divides it among the atoms, and another division would give other shares.", "zero_of_the_shifts": "The blank only adds HfO₂ to HfO₂, which should shift nothing, yet its vacuum step lies 0.26 ± 0.05 V from that of the stack with no layer, for an unknown cause. So the zero of these shifts is unsure by about that much, and those from the blank were mostly more negative than the measured ones. This layer's mean shift is negative from the blank and positive from the stack with no layer, so the calculation doesn't show which way it moves a threshold.", "threshold_shift_of_all_cells_V": {"mean": -0.062, "standard_error": 0.082, "cells": 128, "mean_from_the_stack_with_no_layer": 0.203}, "r2SCAN": {"vacuum_step_hafnia_less_silica_eV": -2.348, "slab_gap_eV": 2.647, "highest_filled_state_shares": {"O": 0.94, "Si": 0.04, "Hf": 0.0, "Nb": 0.0, "Mg": 0.01}, "lowest_empty_state_shares": {"O": 0.31, "Si": 0.01, "Hf": 0.01, "Nb": 0.66, "Mg": 0.01}, "threshold_shift_V": -0.038, "largest_force_left_eV_per_angstrom": 0.133, "dopants": {"Mg": {"effective_coordination_number": 4.46, "oxygen_bond_angstrom": 2.057, "share_of_its_oxygens_on_Si": 0.35, "share_of_its_oxygens_on_Hf": 0.7}, "Nb": {"effective_coordination_number": 4.37, "oxygen_bond_angstrom": 1.899, "share_of_its_oxygens_on_Si": 0.41, "share_of_its_oxygens_on_Hf": 0.47}}, "Si_O_Si_bridges": 41, "oxygens_on_one_Si": 14, "O_O_bonds": 0}, "structure_from_the_learned_potentials": {"cell_angstrom": [10.5, 10.5, 29.0], "elements": "O Si Si Si O O O Si O O O Si Si O Si O Si Si Si O Si O O Si O O O Si Si O O O O O Si O O Si O O Si O O O O Si O O Si O O O O Si O Si O O O Si Si O O Si O O O O O O O O Hf O O Hf O O O O Hf O O Hf Hf O Hf O O O Hf O Hf O O O O O Hf O Hf O O O Hf O O Hf O O Hf Hf O O Hf O O O O Hf Hf O O O O Hf O Hf O O Hf O O O Hf O O O Hf O Hf O O Hf O O Nb Nb O O O O O O O Mg Mg Nb O Mg Nb Mg O O O O", "tags": "1110001111100100011011100101100111000101100000110010101100000111001000012121221112122112221111122121211122121111212222112211112222121122222211211111111111111111111111", "positions_angstrom": [[3.253, 4.51, 12.19], [4.542, 3.797, 11.478], [6.426, 7.332, 9.218], [1.159, 3.825, 6.017], [6.919, 7.622, 6.033], [6.469, 1.469, 6.254], [10.186, 4.162, 9.937], [9.097, 3.538, 10.957], [4.83, 10.056, 18.825], [8.741, 8.688, 13.88], [3.836, 9.67, 11.493], [8.874, 3.632, 6.343], [10.361, 4.846, 8.518], [4.82, 2.433, 12.189], [3.841, 4.795, 5.821], [1.033, 4.197, 7.604], [7.846, 0.888, 6.932], [7.966, 1.071, 10.05], [4.655, 9.721, 9.99], [4.77, 3.497, 5.422], [7.108, 5.672, 11.724], [9.571, 0.79, 9.958], [8.326, 0.79, 14.923], [8.081, 8.376, 6.917], [1.217, 0.791, 8.254], [8.45, 4.712, 11.841], [1.856, 8.238, 7.435], [1.723, 7.895, 14.833], [0.39, 0.069, 9.451], [8.982, 2.022, 6.636], [10.392, 9.069, 8.887], [4.617, 8.264, 13.675], [5.339, 8.256, 9.974], [3.519, 0.053, 13.945], [2.26, 1.358, 7.151], [3.602, 4.779, 7.42], [3.718, 9.927, 8.644], [5.597, 9.087, 14.67], [2.317, 4.683, 5.229], [7.876, 2.682, 10.281], [2.242, 3.771, 13.174], [7.567, 8.204, 8.476], [1.594, 2.268, 6.002], [10.159, 4.002, 5.391], [4.715, 6.122, 5.499], [6.066, 3.047, 6.305], [2.039, 8.431, 13.301], [5.694, 0.404, 10.213], [0.318, 7.854, 7.91], [0.245, 6.421, 8.684], [1.188, 0.378, 10.915], [8.157, 9.908, 6.376], [9.986, 2.537, 11.841], [4.162, 3.597, 8.363], [7.773, 0.396, 11.588], [3.429, 9.22, 13.014], [7.372, 3.883, 5.781], [3.384, 2.216, 7.964], [7.768, 0.681, 8.517], [3.17, 9.232, 7.268], [5.41, 7.195, 6.509], [4.082, 3.839, 9.914], [7.209, 6.42, 10.273], [0.619, 1.405, 12.077], [5.585, 6.609, 8.024], [2.811, 0.039, 6.375], [10.288, 0.55, 13.269], [9.612, 7.793, 6.79], [8.996, 4.578, 7.665], [4.389, 8.449, 6.577], [5.712, 3.369, 7.877], [5.177, 5.4, 15.821], [4.231, 0.064, 23.343], [1.374, 1.436, 15.5], [5.703, 0.065, 21.958], [0.457, 1.57, 18.583], [2.938, 8.822, 23.715], [8.223, 7.063, 21.763], [9.568, 3.338, 14.703], [9.837, 8.972, 16.69], [10.329, 5.203, 14.812], [8.226, 3.564, 21.764], [7.34, 8.783, 19.98], [4.231, 3.564, 23.345], [6.815, 5.317, 22.249], [4.959, 7.25, 18.462], [0.619, 5.487, 18.359], [5.698, 7.066, 21.955], [0.132, 1.814, 23.766], [0.131, 8.816, 23.768], [5.672, 1.606, 18.173], [9.188, 4.958, 18.794], [7.975, 3.564, 19.604], [1.794, 1.715, 20.188], [4.232, 5.175, 19.946], [2.978, 0.065, 21.757], [5.379, 8.813, 23.771], [2.243, 8.82, 20.002], [9.483, 3.564, 23.346], [1.72, 5.4, 20.118], [1.564, 5.319, 22.244], [2.059, 0.275, 17.95], [5.792, 4.778, 11.63], [4.42, 1.566, 16.674], [1.568, 1.816, 22.242], [0.447, 7.068, 21.953], [1.205, 3.476, 18.512], [6.818, 1.814, 22.251], [6.532, 3.465, 18.165], [6.912, 1.713, 20.101], [6.015, 8.789, 17.727], [8.333, 6.964, 19.502], [5.703, 3.566, 21.958], [7.029, 5.396, 20.072], [1.567, 8.817, 22.241], [0.452, 0.066, 21.952], [0.13, 5.316, 23.768], [5.376, 5.316, 23.771], [9.661, 1.84, 17.046], [2.96, 3.627, 19.612], [9.481, 7.065, 23.345], [8.229, 0.058, 21.765], [4.204, 2.023, 19.487], [9.359, 2.061, 19.696], [2.964, 3.71, 14.68], [3.143, 0.143, 19.67], [2.976, 3.567, 21.761], [9.486, 0.062, 23.344], [8.189, 5.317, 23.719], [8.192, 1.817, 23.72], [8.295, 0.145, 19.628], [2.936, 5.321, 23.714], [0.913, 5.005, 16.389], [7.716, 7.554, 17.637], [6.816, 8.815, 22.248], [2.971, 7.074, 21.759], [0.45, 3.567, 21.953], [2.939, 1.818, 23.714], [4.228, 7.067, 23.344], [5.38, 1.814, 23.771], [3.242, 6.937, 19.611], [10.189, 7.276, 19.021], [8.189, 8.814, 23.721], [3.034, 0.346, 15.917], [4.87, 9.509, 16.082], [1.835, 2.246, 12.738], [8.795, 7.927, 15.732], [3.382, 5.041, 15.931], [10.13, 10.209, 19.064], [8.546, 6.018, 15.489], [0.181, 7.297, 14.875], [7.068, 6.575, 13.01], [1.979, 9.049, 15.913], [2.697, 6.617, 15.124], [7.149, 0.116, 17.905], [6.613, 6.135, 14.759], [0.835, 8.775, 18.174], [10.047, 1.698, 15.281], [2.056, 6.955, 18.028], [5.501, 5.213, 18.43], [8.354, 10.366, 13.332], [5.421, 0.72, 12.137], [0.964, 4.742, 13.299], [3.546, 4.374, 17.67], [6.339, 10.171, 13.682], [6.722, 8.145, 15.445]]}, "structure_after_r2SCAN": {"cell_angstrom": [10.5, 10.5, 29.0], "elements": "O Si Si Si O O O Si O O O Si Si O Si O Si Si Si O Si O O Si O O O Si Si O O O O O Si O O Si O O Si O O O O Si O O Si O O O O Si O Si O O O Si Si O O Si O O O O O O O O Hf O O Hf O O O O Hf O O Hf Hf O Hf O O O Hf O Hf O O O O O Hf O Hf O O O Hf O O Hf O O Hf Hf O O Hf O O O O Hf Hf O O O O Hf O Hf O O Hf O O O Hf O O O Hf O Hf O O Hf O O Nb Nb O O O O O O O Mg Mg Nb O Mg Nb Mg O O O O", "tags": "1110001111100100011011100101100111000101100000110010101100000111001000012121221112122112221111122121211122121111212222112211112222121122222211211111111111111111111111", "positions_angstrom": [[3.11, 4.582, 12.061], [4.475, 3.867, 11.494], [6.422, 7.345, 9.211], [1.159, 3.825, 6.017], [6.919, 7.622, 6.033], [6.469, 1.469, 6.254], [10.174, 4.213, 9.974], [9.082, 3.594, 10.985], [4.712, 9.93, 18.589], [8.615, 8.705, 13.756], [3.469, 9.366, 11.297], [8.874, 3.632, 6.343], [10.361, 4.846, 8.518], [4.694, 2.596, 12.392], [3.841, 4.795, 5.821], [1.033, 4.197, 7.604], [7.846, 0.888, 6.932], [8.171, 1.199, 9.948], [4.54, 9.672, 10.037], [4.77, 3.497, 5.422], [7.067, 5.705, 11.723], [9.748, 1.174, 9.64], [8.04, 0.895, 14.593], [8.081, 8.376, 6.917], [1.217, 0.791, 8.254], [8.416, 4.744, 11.903], [1.856, 8.238, 7.435], [1.51, 7.801, 14.66], [0.384, 0.075, 9.409], [8.982, 2.022, 6.636], [10.392, 9.069, 8.887], [4.412, 8.109, 13.51], [5.383, 8.29, 9.984], [3.347, -0.072, 13.676], [2.26, 1.358, 7.151], [3.602, 4.779, 7.42], [3.718, 9.927, 8.644], [5.417, 8.949, 14.464], [2.317, 4.683, 5.229], [7.858, 2.753, 10.295], [2.145, 3.755, 13.029], [7.567, 8.204, 8.476], [1.594, 2.268, 6.002], [10.159, 4.002, 5.391], [4.715, 6.122, 5.499], [6.066, 3.047, 6.305], [1.781, 8.319, 13.135], [5.358, 0.424, 10.517], [0.318, 7.854, 7.91], [0.245, 6.421, 8.684], [0.997, 0.243, 10.959], [8.157, 9.908, 6.376], [9.878, 2.503, 11.866], [4.162, 3.597, 8.363], [7.987, 0.22, 11.268], [3.201, 9.011, 12.827], [7.372, 3.883, 5.781], [3.384, 2.216, 7.964], [7.768, 0.681, 8.517], [3.17, 9.232, 7.268], [5.41, 7.195, 6.509], [4.105, 3.796, 9.921], [7.199, 6.409, 10.264], [0.501, 1.346, 12.074], [5.585, 6.609, 8.024], [2.811, 0.039, 6.375], [10.178, 0.497, 13.261], [9.612, 7.793, 6.79], [8.996, 4.578, 7.665], [4.389, 8.449, 6.577], [5.712, 3.369, 7.877], [4.98, 5.43, 15.882], [4.132, -0.093, 23.091], [1.201, 1.431, 15.427], [5.604, -0.092, 21.706], [0.316, 1.406, 18.285], [2.84, 8.664, 23.464], [8.125, 6.906, 21.512], [9.346, 3.284, 14.686], [9.66, 8.878, 16.507], [10.14, 5.11, 14.61], [8.128, 3.407, 21.513], [7.25, 8.635, 19.76], [4.132, 3.407, 23.094], [6.716, 5.16, 21.998], [4.857, 7.149, 18.297], [0.486, 5.309, 18.129], [5.6, 6.908, 21.704], [0.033, 1.657, 23.514], [0.033, 8.658, 23.517], [5.545, 1.449, 17.928], [9.053, 4.812, 18.538], [7.843, 3.414, 19.344], [1.662, 1.546, 19.932], [4.122, 4.994, 19.636], [2.879, -0.092, 21.506], [5.28, 8.656, 23.519], [2.12, 8.641, 19.72], [9.384, 3.407, 23.094], [1.6, 5.24, 19.875], [1.466, 5.162, 21.992], [1.952, 0.126, 17.71], [5.735, 4.831, 11.652], [4.282, 1.422, 16.429], [1.47, 1.659, 21.991], [0.348, 6.91, 21.701], [1.018, 3.31, 18.293], [6.72, 1.657, 21.999], [6.406, 3.304, 17.905], [6.792, 1.561, 19.848], [5.876, 8.656, 17.478], [8.224, 6.804, 19.262], [5.604, 3.408, 21.707], [6.931, 5.245, 19.842], [1.468, 8.66, 21.99], [0.353, -0.091, 21.701], [0.031, 5.159, 23.517], [5.278, 5.159, 23.52], [9.384, 1.492, 16.852], [2.816, 3.446, 19.362], [9.382, 6.908, 23.094], [8.13, -0.099, 21.514], [4.078, 1.857, 19.243], [9.238, 1.92, 19.432], [2.868, 3.73, 14.53], [3.022, -0.012, 19.426], [2.877, 3.41, 21.51], [9.387, -0.095, 23.093], [8.091, 5.16, 23.468], [8.093, 1.66, 23.469], [8.185, 0.002, 19.374], [2.837, 5.164, 23.463], [0.788, 4.887, 16.149], [7.579, 7.416, 17.431], [6.718, 8.658, 21.997], [2.873, 6.917, 21.508], [0.352, 3.41, 21.702], [2.841, 1.66, 23.463], [4.129, 6.91, 23.092], [5.281, 1.657, 23.52], [3.155, 6.762, 19.368], [10.101, 7.11, 18.759], [8.091, 8.657, 23.47], [2.845, 0.267, 15.715], [4.665, 9.387, 15.858], [1.778, 2.203, 12.61], [8.637, 7.827, 15.538], [3.14, 5.027, 15.842], [10.037, 10.054, 18.884], [8.378, 5.905, 15.367], [-0.017, 7.193, 14.72], [6.986, 6.604, 13.014], [1.782, 8.962, 15.727], [2.501, 6.543, 14.895], [7.016, -0.049, 17.661], [6.435, 5.986, 14.705], [0.707, 8.644, 17.955], [9.841, 1.598, 15.09], [2.062, 6.648, 17.704], [5.337, 5.049, 18.048], [8.101, 10.317, 13.114], [4.752, 0.777, 12.308], [0.794, 4.626, 13.132], [3.34, 4.082, 17.442], [6.134, 10.047, 13.468], [6.553, 8.065, 15.292]]}, "run_times": ["melt and quench of 2 cells with the learned potential PET-MAD, 64 runs (166 atoms): 3,460 to 5,289 s each on 4 vCPUs (AMD EPYC).", "r²SCAN relaxation, 128 runs (166 atoms): 103 to 1,461 s each on 16 vCPUs (AMD EPYC, Intel Xeon).", "HSE06 single point, 4 runs (166 atoms): 423 to 511 s each on 16 vCPUs (AMD EPYC)."]}